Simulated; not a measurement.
{"formula": "Ni3PtN", "space_group": "Pm-3m", "property": "electric field gradients and quadrupole couplings", "method": {"name": "r²SCAN", "program": "our DFT code", "known_error": "In our tests on 74 crystals, none a known magnet or with a U, 83 quadrupole couplings lay typically 10% from the measured ones, but small ones can be far off, and in four salts with nearly degenerate d orbitals Fe's Mössbauer splittings were mostly 1.6 to 3 times too large."}, "notes": ["The gradients are for atoms at rest. Vzz is the tensor's principal value of largest size. A coupling is the size of eQVzz/h, for the isotope's tabulated quadrupole moment Q (Stone, IAEA, INDC(NDS)-0833, 2021).", "Spin–orbit coupling is left out, which can move the gradients at and beside Pt. In our tests it moved some heavy elements' by next to nothing, and Bi's in Bi₂Se₃ by over half.", "The gradient at Ni is less sure than the known error says. In our repeats of gradients over 0.3 × 10²¹ V/m² that passed our other checks, our DFT code's and VASP's sizes differed by over a quarter at 17 of 48 sites of Ni and 12 of 44 of Ir, against 4% of all others.", "The gradients are those of the magnetic state, whose order, uneven filling of the orbitals or slight distortion can give a site a gradient or an asymmetry that the structure's symmetry forbids. Where it makes a site's atoms differ, the largest is given. An NQR line leaves out the hyperfine field of that order, which would split it."], "caution": "The crystal's structure or ground state is in some doubt; see the notes after the results.", "values": {"sites": {"Ni": {"Vzz_1e21_V_per_m2": 2.24, "asymmetry": 0.0, "Vzz_axis": "along ⟨100⟩ (towards a neighbouring N)", "isotope": "61Ni", "quadrupole_coupling_size_MHz": 8.76, "highest_NQR_line_MHz": 4.38}, "Pt": {"Vzz_1e21_V_per_m2": 0.0}, "N": {"Vzz_1e21_V_per_m2": 0.0}}}, "structure": {"cell": {"a": 3.772}, "sites": [["Ni", "3c", 0, 0.5, 0.5], ["Pt", "1a", 0, 0, 0], ["N", "1b", 0.5, 0.5, 0.5]], "relaxed_in": "r²SCAN", "starting_structure": "a calculated one from the Alexandria database"}, "ground_state": {"method": "r²SCAN", "program": "our DFT code", "energy_above_hull_meV_per_atom": 42, "magnetic_order": "ferromagnetic"}, "notes_on_the_results": {"notes": ["Among the atoms of Ni, Vzz lies along 3 different directions.", "By Löwdin's projections, Ni's d orbitals hold 8.70 electrons, and dxy + dx²−y² − (dxz + dyz)/2 − dz² is +0.34, with z along the axis of Vzz. These counts move charge from anions to cations, so they compare only between sites with like neighbours, and to about 0.03 electron. A positive imbalance makes Vzz more positive, but uneven p orbitals, which aren't counted, often outweigh it.", "The remaining notes are on the crystal's structure and ground state.", "DFT often gives a metal weak moments that the real one lacks, so this one's may not be real."]}, "run_times": {"this_property": ["Our DFT code, r²SCAN single point with electric field gradients, 2 runs (5 atoms, spin-polarised): 36 s (3,456 k-points) and 65 s (6,750 k-points) on 4 vCPUs (AMD EPYC).", "Our DFT code, r²SCAN single point (5 atoms, 2,048 k-points, spin-polarised): 26 s on 4 vCPUs (AMD EPYC).", "Together these used 8.5 vCPU-minutes."]}}